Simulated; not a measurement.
{"formula": "Li2MoO4", "space_group": "R-3", "property": "the elastic constants, and the bulk, shear and Young's moduli, in a hybrid", "method": {"name": "small strains in a hybrid, starting from the crystal as relaxed in r²SCAN0", "program": "dft", "run_in": "r²SCAN0", "as_run": ["The DFT code strained the relaxed crystal in r²SCAN0. Its stresses are corrected for a coarse k-mesh by runs of r²SCAN."], "in_general": "The crystal is strained slightly along each independent direction, in the hybrid that relaxed it and its own magnetic order. Each cell's atoms are relaxed on a coarse k-mesh, and r²SCAN's change of stress on a fine one corrects for that, except in a magnetic or correlated insulator, or where a strain nearly closes r²SCAN's gap. The moduli are Hill's means at 0 K. The DFT code relaxes the crystal and each strained cell's atoms, and gives the stresses. Our own scripts combine them and fit the constants."}, "notes": ["The DFT code strained the relaxed crystal in r²SCAN0. Its stresses are corrected for a coarse k-mesh by runs of r²SCAN."], "values": {"bulk_modulus_in_GPa": 49, "shear_modulus_in_GPa": 20, "Young's_modulus_in_GPa": 52}, "structure": {"cell": {"a": 14.23, "c": 9.482}, "sites": [["Li", "18f", 0.0187, 0.2113, 0.4136], ["Li", "18f", 0.0227, 0.2136, 0.0851], ["Mo", "18f", 0.0191, 0.2149, 0.7493], ["O", "18f", 0.0015, 0.3278, 0.748], ["O", "18f", 0.0869, 0.2134, 0.596], ["O", "18f", 0.0889, 0.2151, 0.902], ["O", "18f", 0.099, 0.2088, 0.2497]], "relaxed_in": "r²SCAN0", "starting_structure": "a measured one from the Crystallography Open Database"}, "notes_on_the_results": {"notes": ["Elastic constants in GPa (atoms relaxed under strains of about 1%, x along a and y in the plane of a and b): C₁₁ = 73.7, C₁₂ = 41.6, C₁₃ = 27.5, C₃₃ = 97.4, C₄₄ = 18.4, C₁₄ = 0.4, C₁₅ = −0.2.", "A polycrystal, by Hill's mean: bulk modulus 48.6 GPa, shear modulus 19.7 GPa, Young's modulus 52.1 GPa, Poisson's ratio 0.32.", "Held at the hybrid's lattice and not its own, and with its atoms relaxed, r²SCAN gives a bulk modulus of 50.3 GPa and a shear modulus of 17.9 GPa."]}, "run_times": {"this_calculation": ["r²SCAN relaxation in a fixed cell for the elastic constants, 5 runs (42 atoms, 32 k-points, 5 steps): 28 to 70 s each on 16 vCPUs, summing to 3.4 min.", "r²SCAN0 relaxation in a fixed cell for the elastic constants, 4 runs (42 atoms, 4 k-points): from 24 s (4 steps) to 63 s (3 steps) on 16 vCPUs, summing to 2.4 min.", "r²SCAN single point for the elastic constants, 4 runs (42 atoms, 4 k-points): 13 to 14 s each on 4 vCPUs (Intel Xeon), summing to 53 s.", "r²SCAN single point for the elastic constants, 4 runs (42 atoms, 32 k-points): 10 to 15 s each on 16 vCPUs, summing to 50 s.", "Together these used 1.8 vCPU-hours."]}}